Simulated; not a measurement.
{"material": "Nb on AlSb(001)", "family": "semiconductors under one contact", "design": {"semiconductor": "AlSb", "face": "(001)", "contact": "Nb"}, "name": "Nb on AlSb(001)", "semiconductor": "AlSb", "semiconductor_face": "(001)", "contact": "Nb", "contact_structure": "bcc", "contact_space_group": "Im-3m", "spin": "none, so any magnetic order is left out", "terminating_element": null, "segregated_element": null, "method": "Periodic cells of alternating semiconductor and contact, each with two interfaces and its own orientation of the contact, which takes the strain. The learned potential PET-MAD chose each cell's endings and arrangement. Our DFT code then relaxed all but the semiconductor's middle in r²SCAN (PAW, 480 eV). A barrier joins r²SCAN's Fermi level to the bulk's HSE06 band edges through the electrostatic potential in that middle, with spin–orbit coupling in the valence edge. It and the interface energy are means of the cell's two interfaces. The interface energy is against the bulk semiconductor and the strained contact, whose strain energy is the learned potential's, at the chemical potentials given, which are in the middle of any range that is left free, and against the pure element for any added atoms. That with no reservoir has each cell at the potentials that favour it least, of those that the two crystals allow. A relaxation has settled once its forces are under 0.12 eV/Å and the next step promises under 0.03 eV, or once they are under 0.35 eV/Å and two steps have gained under 0.03 eV.", "check_against_measurements": {"summary": "The calculated electron barriers were compared with 84 published values, for cleanly laid metals and a few silicides on 16 semiconductors, and their difference between two semiconductors under one contact was 0.42 eV off (root mean square), or 0.38 eV without two partly finished cases. Diamond, SiC, GaN and ZnO were then set aside, as their barriers had been 0.6 to 1.2 eV off in separate checks of changing the contact, and on the other eleven it was 0.30 eV off, against 0.58 eV for predicting none, with barriers that were 0.16 eV too low on average, and nearly 0.4 eV on ZnS, ZnTe and CdTe. The difference between two contacts on one III–V crystal was worse than predicting none, and so was that between two nitrides or other such compounds on Si or Ge. On Ge, counting a later comparison, six of the seven contacts that were calculated under 0.35 eV measure 0.49 to 0.60. The ordered alloys, InAs, GaSb, AlSb, AlP, BP, BAs, BeTe, CdSe, the polar faces of CdS, compound contacts on any of these but Si and Ge, hole barriers, interface energies and the effect of changing the face are unchecked.", "properties": {"electron barrier": {"bar": "missed, with an error in a change of 0.42 eV, against a bar of 0.40 and 1.50 for predicting no change, once two partly finished cases are counted", "least_change_taken_as_resolved": "0.45 eV"}}, "failed": {"a barrier's change between two contacts on one III–V crystal": "an error in a change of 0.22 eV, against a bar of 0.40 and 0.17 for predicting no change", "a barrier's change between two nitrides or other such compounds on Si or Ge": "an error in a change of 0.36 eV, against a bar of 0.40 and 0.26 for predicting no change"}}, "notes": ["every interface is clean and at 0 K; the search lets the outer 3 to 4 Å of each crystal mix, which for a reactive metal can take up most or all of the contact, as that may be only 11 Å thick", "the search is short and can miss the lowest arrangement, and the barriers have no image lowering or band bending", "the k-mesh is shifted to leave out the zone's centre, so states at a band's very edge aren't sampled; a negative barrier means that the Fermi level lies in the band, and its size is rough", "VASP supplied the band edges' small steps from the k-mesh to the true extrema, and the spin–orbit shift"], "caution": "Some of these results are doubtful; see the notes after them.", "electron_barrier_eV": 1.01, "hole_barrier_eV": 0.56, "hse06_band_gap_eV": 1.57, "interface_energy_J_per_m2": 0.6, "interface_energy_with_no_reservoir_J_per_m2": 0.68, "values_are": "means over the cells", "cells_without_a_result": 0, "barrier_standard_error_eV": 0.07, "barrier_standard_error_is": "from the 0.14 eV by which such a contact's cells usually scatter", "chemical_potentials_against_the_elements_eV": {"Al": -0.27, "Sb": -0.27, "Nb": 0.0}, "cells": [{"contact_face": "(211)", "contact_strains_percent": [1.9, -6.4], "area_angstrom2": 76.4, "formula": "Al37Nb54Sb35", "electron_barrier_eV": 0.98, "hole_barrier_eV": 0.59, "interface_energy_J_per_m2": 0.53, "rough_electron_barriers_at_the_semiconductors_upper_and_lower_faces_from_the_field_in_its_middle_eV": [0.8, 1.15], "k_mesh": [4, 4, 1], "largest_force_eV_per_angstrom": 0.117, "relaxation_settled": true, "thickest_mixed_layer_angstrom": 0.0, "contact_atoms": 54, "contact_atoms_over_3.6_angstrom_from_the_semiconductors": 30, "structure_from_the_learned_potential": {"lattice_angstrom": [[8.74, 0.0, 0.0], [0.0, 8.74, 0.0], [4.001, 2.03, 38.603]], "species": ["Nb", "Nb", "Nb", "Nb", "Nb", "Nb", "Nb", "Nb", "Nb", "Nb", "Nb", "Nb", "Nb", "Nb", "Nb", "Nb", "Nb", "Nb", "Al", "Al", "Al", "Sb", "Sb", "Sb", "Al", "Sb", "Sb", "Sb", "Al", "Al", "Al", "Al", "Sb", "Sb", "Sb", "Sb", "Al", "Al", "Al", "Al", "Sb", "Sb", "Sb", "Sb", "Al", "Al", "Al", "Al", "Sb", "Sb", "Sb", "Sb", "Al", "Al", "Al", "Al", "Sb", "Sb", "Sb", "Sb", "Al", "Al", "Al", "Al", "Sb", "Sb", "Sb", "Sb", "Al", "Al", "Al", "Al", "Sb", "Sb", "Sb", "Sb", "Al", "Al", "Al", "Al", "Sb", "Sb", "Sb", "Al", "Sb", "Sb", "Al", "Al", "Al", "Al", "Nb", "Nb", "Nb", "Nb", "Nb", "Nb", "Nb", "Nb", "Nb", "Nb", "Nb", "Nb", "Nb", "Nb", "Nb", "Nb", "Nb", "Nb", "Nb", "Nb", "Nb", "Nb", "Nb", "Nb", "Nb", "Nb", "Nb", "Nb", "Nb", "Nb", "Nb", "Nb", "Nb", "Nb", "Nb", "Nb"], "cartesian_positions_angstrom": [[8.637, 4.52, -15.822], [5.714, 4.516, -15.814], [2.808, 4.515, -15.808], [5.717, 0.152, -15.783], [8.633, 0.142, -15.789], [2.81, 0.148, -15.784], [7.712, 2.313, -14.495], [7.647, 6.716, -14.463], [4.785, 2.327, -14.452], [1.854, 6.705, -14.457], [4.776, 6.72, -14.45], [1.878, 2.318, -14.437], [6.751, 4.484, -13.001], [1.007, 4.496, -13.008], [3.852, 4.531, -12.995], [3.85, 0.143, -12.959], [0.977, 0.128, -12.942], [6.742, 0.197, -12.848], [2.622, 6.679, -11.84], [5.452, 6.634, -11.822], [2.518, 2.318, -11.78], [8.4, 6.618, -11.74], [8.396, 2.364, -11.689], [5.27, 2.385, -11.573], [6.542, 4.645, -10.18], [2.231, 0.07, -10.085], [2.294, 4.494, -10.103], [6.484, 8.366, -9.918], [8.647, 4.35, -8.64], [4.549, 4.463, -8.545], [8.736, 8.637, -8.455], [4.355, 8.788, -8.398], [4.344, 6.58, -6.915], [4.367, 2.278, -6.962], [0.03, 6.458, -6.941], [0.004, 2.173, -7.017], [6.555, 2.185, -5.408], [6.555, 6.555, -5.408], [2.185, 2.185, -5.408], [2.185, 6.555, -5.408], [6.555, 4.37, -3.863], [6.555, 0.0, -3.863], [2.185, 4.37, -3.863], [2.185, 0.0, -3.863], [0.0, 0.0, -2.318], [0.0, 4.37, -2.318], [4.37, 0.0, -2.318], [4.37, 4.37, -2.318], [0.0, 2.185, -0.772], [0.0, 6.555, -0.772], [4.37, 2.185, -0.772], [4.37, 6.555, -0.772], [2.185, 6.555, 0.772], [2.185, 2.185, 0.772], [6.555, 6.555, 0.772], [6.555, 2.185, 0.772], [2.185, 0.0, 2.318], [2.185, 4.37, 2.318], [6.555, 0.0, 2.318], [6.555, 4.37, 2.318], [4.37, 4.37, 3.863], [4.37, 0.0, 3.863], [0.0, 4.37, 3.863], [0.0, 0.0, 3.863], [4.37, 6.555, 5.408], [4.37, 2.185, 5.408], [0.0, 6.555, 5.408], [0.0, 2.185, 5.408], [6.555, 2.185, 6.888], [6.548, 6.554, 6.884], [2.185, 2.185, 6.987], [2.196, 6.552, 7.013], [6.509, 4.372, 8.377], [6.509, 8.736, 8.376], [2.213, 0.018, 8.622], [2.216, 4.349, 8.625], [8.624, 8.734, 9.957], [8.625, 4.374, 9.959], [4.482, 4.202, 10.112], [4.479, 0.159, 10.106], [8.018, 2.181, 11.496], [4.769, 6.55, 11.498], [8.386, 6.553, 11.541], [5.172, 2.176, 11.622], [2.148, 0.032, 12.941], [2.146, 4.323, 12.944], [5.008, 4.316, 13.149], [5.006, 0.036, 13.156], [7.834, 4.362, 13.272], [7.828, 8.733, 13.277], [6.54, 6.544, 14.071], [0.766, 6.548, 14.207], [3.67, 6.546, 14.216], [0.721, 2.175, 14.221], [6.547, 2.178, 14.228], [3.681, 2.178, 14.316], [5.693, 4.384, 15.753], [5.695, 8.709, 15.754], [2.774, 8.732, 15.772], [2.773, 4.36, 15.774], [8.608, 4.36, 15.786], [8.608, 8.732, 15.788], [7.646, 6.546, 17.088], [4.738, 6.546, 17.097], [1.832, 6.546, 17.102], [7.643, 2.177, 17.107], [4.742, 2.176, 17.112], [1.828, 2.176, 17.116], [6.734, 4.367, 18.547], [6.732, 8.724, 18.546], [3.823, 4.361, 18.551], [3.822, 8.73, 18.553], [0.902, 4.362, 18.556], [0.901, 8.729, 18.556], [5.776, 2.176, 19.951], [5.776, 6.545, 19.946], [2.859, 2.176, 19.961], [2.86, 6.546, 19.951], [8.685, 2.175, 19.955], [8.685, 6.548, 19.955], [4.811, 8.733, 21.347], [4.82, 4.357, 21.347], [1.894, 8.738, 21.354], [1.901, 4.356, 21.346], [7.726, 8.737, 21.357], [7.73, 4.356, 21.354]]}, "structure_relaxed_in_r2scan": {"lattice_angstrom": [[8.74, 0.0, 0.0], [0.0, 8.74, 0.0], [3.964, 2.028, 38.537]], "species": ["Nb", "Nb", "Nb", "Nb", "Nb", "Nb", "Nb", "Nb", "Nb", "Nb", "Nb", "Nb", "Nb", "Nb", "Nb", "Nb", "Nb", "Nb", "Al", "Al", "Al", "Sb", "Sb", "Sb", "Al", "Sb", "Sb", "Sb", "Al", "Al", "Al", "Al", "Sb", "Sb", "Sb", "Sb", "Al", "Al", "Al", "Al", "Sb", "Sb", "Sb", "Sb", "Al", "Al", "Al", "Al", "Sb", "Sb", "Sb", "Sb", "Al", "Al", "Al", "Al", "Sb", "Sb", "Sb", "Sb", "Al", "Al", "Al", "Al", "Sb", "Sb", "Sb", "Sb", "Al", "Al", "Al", "Al", "Sb", "Sb", "Sb", "Sb", "Al", "Al", "Al", "Al", "Sb", "Sb", "Sb", "Al", "Sb", "Sb", "Al", "Al", "Al", "Al", "Nb", "Nb", "Nb", "Nb", "Nb", "Nb", "Nb", "Nb", "Nb", "Nb", "Nb", "Nb", "Nb", "Nb", "Nb", "Nb", "Nb", "Nb", "Nb", "Nb", "Nb", "Nb", "Nb", "Nb", "Nb", "Nb", "Nb", "Nb", "Nb", "Nb", "Nb", "Nb", "Nb", "Nb", "Nb", "Nb"], "cartesian_positions_angstrom": [[8.597, 4.517, -15.827], [5.686, 4.52, -15.802], [2.78, 4.516, -15.798], [5.68, 0.146, -15.762], [8.6, 0.14, -15.784], [2.775, 0.145, -15.743], [7.698, 2.311, -14.498], [7.627, 6.716, -14.436], [4.771, 2.315, -14.449], [1.836, 6.706, -14.426], [4.752, 6.715, -14.404], [1.864, 2.312, -14.43], [6.736, 4.464, -13.021], [1.032, 4.488, -13.062], [3.83, 4.499, -13.048], [3.827, 0.156, -12.974], [0.993, 0.13, -12.942], [6.74, 0.186, -12.874], [2.641, 6.668, -11.81], [5.469, 6.606, -11.793], [2.493, 2.315, -11.713], [8.42, 6.596, -11.728], [8.395, 2.378, -11.706], [5.252, 2.379, -11.557], [6.565, 4.665, -10.159], [2.253, 0.056, -10.076], [2.292, 4.522, -10.103], [6.498, 8.399, -9.95], [8.655, 4.365, -8.655], [4.552, 4.445, -8.574], [8.742, 8.662, -8.477], [4.377, 8.78, -8.404], [4.346, 6.562, -6.926], [4.368, 2.276, -6.958], [0.031, 6.479, -6.95], [0.008, 2.191, -7.012], [6.555, 2.185, -5.408], [6.555, 6.555, -5.408], [2.185, 2.185, -5.408], [2.185, 6.555, -5.408], [6.555, 4.37, -3.863], [6.555, 0.0, -3.863], [2.185, 4.37, -3.863], [2.185, 0.0, -3.863], [0.0, 0.0, -2.318], [0.0, 4.37, -2.318], [4.37, 0.0, -2.318], [4.37, 4.37, -2.318], [0.0, 2.185, -0.772], [0.0, 6.555, -0.772], [4.37, 2.185, -0.772], [4.37, 6.555, -0.772], [2.185, 6.555, 0.772], [2.185, 2.185, 0.772], [6.555, 6.555, 0.772], [6.555, 2.185, 0.772], [2.185, 0.0, 2.318], [2.185, 4.37, 2.318], [6.555, 0.0, 2.318], [6.555, 4.37, 2.318], [4.37, 4.37, 3.863], [4.37, 0.0, 3.863], [0.0, 4.37, 3.863], [0.0, 0.0, 3.863], [4.37, 6.555, 5.408], [4.37, 2.185, 5.408], [0.0, 6.555, 5.408], [0.0, 2.185, 5.408], [6.557, 2.184, 6.899], [6.55, 6.554, 6.896], [2.185, 2.184, 6.989], [2.195, 6.554, 7.016], [6.512, 4.372, 8.394], [6.51, 8.736, 8.395], [2.222, 0.019, 8.618], [2.223, 4.348, 8.618], [8.636, 8.723, 9.975], [8.636, 4.382, 9.976], [4.478, 4.189, 10.136], [4.475, 0.174, 10.138], [8.027, 2.181, 11.521], [4.748, 6.551, 11.521], [8.352, 6.552, 11.575], [5.203, 2.181, 11.648], [2.127, 0.024, 12.95], [2.127, 4.336, 12.946], [4.955, 4.318, 13.2], [4.951, 0.044, 13.202], [7.792, 4.36, 13.328], [7.786, 8.742, 13.328], [6.519, 6.55, 14.079], [0.752, 6.551, 14.225], [3.68, 6.549, 14.244], [0.688, 2.178, 14.273], [6.54, 2.183, 14.272], [3.673, 2.184, 14.363], [5.714, 4.389, 15.771], [5.716, 8.713, 15.769], [2.798, 8.735, 15.767], [2.798, 4.362, 15.767], [8.638, 4.366, 15.818], [8.635, 8.736, 15.816], [7.696, 6.553, 17.104], [4.771, 6.551, 17.108], [1.888, 6.55, 17.112], [7.692, 2.18, 17.137], [4.779, 2.179, 17.15], [1.891, 2.18, 17.158], [6.734, 4.369, 18.564], [6.736, 8.73, 18.571], [3.83, 4.366, 18.552], [3.832, 8.734, 18.56], [0.914, 4.361, 18.575], [0.914, 8.739, 18.585], [5.762, 2.173, 19.955], [5.77, 6.55, 19.936], [2.849, 2.182, 19.966], [2.854, 6.548, 19.948], [8.669, 2.178, 19.943], [8.68, 6.549, 19.935], [4.806, 8.726, 21.301], [4.81, 4.359, 21.274], [1.887, 8.736, 21.324], [1.892, 4.356, 21.293], [7.733, 8.74, 21.316], [7.731, 4.35, 21.292]]}}, {"contact_face": "(100)", "contact_strains_percent": [-1.4, -1.4], "area_angstrom2": 95.5, "formula": "Al45Nb70Sb40", "electron_barrier_eV": 1.02, "hole_barrier_eV": 0.56, "interface_energy_J_per_m2": 0.72, "k_mesh": [4, 4, 1], "largest_force_eV_per_angstrom": 0.061, "relaxation_settled": true, "thickest_mixed_layer_angstrom": 2.1, "contact_atoms": 70, "contact_atoms_over_3.6_angstrom_from_the_semiconductors": 32, "structure_from_the_learned_potential": {"lattice_angstrom": [[4.37, 8.74, 0.0], [-8.74, 4.37, 0.0], [1.179, -3.059, 37.438]], "species": ["Nb", "Nb", "Nb", "Nb", "Nb", "Nb", "Nb", "Nb", "Nb", "Al", "Al", "Al", "Nb", "Nb", "Nb", "Nb", "Nb", "Nb", "Al", "Al", "Sb", "Sb", "Al", "Sb", "Nb", "Sb", "Sb", "Al", "Al", "Al", "Al", "Al", "Sb", "Sb", "Sb", "Sb", "Sb", "Al", "Al", "Al", "Al", "Al", "Sb", "Sb", "Sb", "Sb", "Sb", "Al", "Al", "Al", "Al", "Al", "Sb", "Sb", "Sb", "Sb", "Sb", "Al", "Al", "Al", "Al", "Al", "Sb", "Sb", "Sb", "Sb", "Sb", "Al", "Al", "Al", "Al", "Al", "Sb", "Sb", "Sb", "Sb", "Sb", "Al", "Al", "Al", "Al", "Al", "Sb", "Sb", "Sb", "Sb", "Sb", "Al", "Al", "Al", "Al", "Al", "Sb", "Sb", "Nb", "Sb", "Sb", "Sb", "Al", "Al", "Al", "Nb", "Nb", "Nb", "Nb", "Nb", "Nb", "Nb", "Nb", "Al", "Nb", "Nb", "Nb", "Nb", "Nb", "Nb", "Nb", "Nb", "Nb", "Nb", "Nb", "Nb", "Nb", "Nb", "Nb", "Nb", "Nb", "Nb", "Nb", "Nb", "Nb", "Nb", "Nb", "Nb", "Nb", "Nb", "Nb", "Nb", "Nb", "Nb", "Nb", "Nb", "Nb", "Nb", "Nb", "Nb", "Nb", "Nb", "Nb", "Nb", "Nb", "Nb", "Nb", "Nb", "Nb"], "cartesian_positions_angstrom": [[-5.589, 4.834, -13.998], [0.325, 9.173, -13.899], [-2.659, 10.701, -13.825], [-2.636, 3.413, -13.815], [0.228, 1.934, -13.789], [-4.135, 7.681, -13.664], [-1.237, 6.257, -13.668], [3.224, 7.725, -13.712], [1.71, 4.911, -13.644], [-1.854, 8.586, -12.365], [-4.789, 2.665, -12.412], [-6.39, 6.955, -12.256], [-1.934, 1.229, -12.267], [-7.428, 4.248, -12.079], [-4.69, 9.866, -12.013], [-0.492, 4.118, -11.985], [0.943, 7.158, -11.966], [-3.802, 5.319, -11.983], [3.466, 7.863, -10.875], [-4.202, 7.602, -10.614], [-1.536, 6.439, -10.596], [-2.331, 10.659, -10.574], [-2.626, 3.24, -10.521], [1.802, 4.806, -10.417], [0.021, 1.918, -10.262], [-5.938, 5.412, -9.874], [1.484, 9.187, -9.66], [-0.857, 4.346, -8.737], [4.034, 8.698, -8.358], [-3.776, 4.411, -8.377], [-3.399, 8.779, -8.415], [-0.775, 8.72, -8.088], [-4.401, 2.27, -6.876], [-4.313, 6.639, -6.93], [-4.364, 10.86, -6.972], [-0.008, 2.279, -7.038], [-0.019, 6.392, -6.972], [2.185, 6.555, -5.408], [-2.185, 2.185, -5.408], [-2.185, 6.555, -5.408], [-2.185, 10.925, -5.408], [-6.555, 6.555, -5.408], [2.185, 8.74, -3.863], [-2.185, 4.37, -3.863], [-2.185, 8.74, -3.863], [-6.555, 4.37, -3.863], [2.185, 4.37, -3.863], [-4.37, 8.74, -2.318], [0.0, 0.0, -2.318], [0.0, 4.37, -2.318], [0.0, 8.74, -2.318], [-4.37, 4.37, -2.318], [-4.37, 10.925, -0.772], [0.0, 2.185, -0.772], [0.0, 6.555, -0.772], [-4.37, 2.185, -0.772], [-4.37, 6.555, -0.772], [-2.185, 6.555, 0.772], [-2.185, 10.925, 0.772], [-6.555, 6.555, 0.772], [2.185, 6.555, 0.772], [-2.185, 2.185, 0.772], [-2.185, 8.74, 2.318], [-6.555, 4.37, 2.318], [2.185, 4.37, 2.318], [2.185, 8.74, 2.318], [-2.185, 4.37, 2.318], [0.0, 4.37, 3.863], [0.0, 8.74, 3.863], [-4.37, 4.37, 3.863], [-4.37, 8.74, 3.863], [-4.37, 13.11, 3.863], [0.0, 6.555, 5.408], [-4.37, 2.185, 5.408], [-4.37, 6.555, 5.408], [-4.37, 10.925, 5.408], [0.0, 2.185, 5.408], [-6.536, 6.607, 6.937], [2.171, 6.427, 6.99], [-2.167, 2.264, 6.908], [-2.178, 6.532, 7.019], [-2.216, 10.872, 6.905], [-6.585, 4.358, 8.305], [2.163, 8.738, 8.296], [-2.376, 8.778, 8.563], [-1.988, 4.365, 8.615], [2.088, 4.258, 8.722], [-4.339, 3.426, 9.367], [-0.041, 9.617, 9.502], [-0.031, 0.514, 9.698], [-0.023, 3.256, 10.33], [-4.534, 8.848, 10.375], [-4.787, 11.421, 11.553], [-3.386, 6.785, 11.805], [-2.254, 9.679, 11.808], [0.431, 8.256, 11.788], [-5.326, 3.774, 11.855], [-2.308, 2.408, 11.95], [-6.663, 8.286, 12.125], [-7.969, 5.424, 12.176], [-0.668, 5.487, 12.232], [-4.388, 9.046, 13.411], [1.618, 6.257, 13.493], [2.815, 8.964, 13.521], [-5.732, 6.097, 13.525], [-0.069, 3.242, 13.499], [-2.988, 4.615, 13.581], [-2.911, 11.836, 13.66], [-1.493, 7.68, 13.704], [-0.172, 10.418, 13.79], [-8.038, 5.394, 15.132], [-6.564, 8.313, 15.134], [-0.739, 5.391, 15.172], [-2.224, 2.457, 15.17], [-3.679, 6.835, 15.236], [-5.119, 11.211, 15.275], [-5.123, 3.957, 15.28], [-2.294, 9.725, 15.321], [0.74, 8.279, 15.307], [-2.944, 4.639, 16.891], [-0.013, 3.212, 16.859], [-5.87, 6.145, 16.885], [-0.03, 10.491, 16.912], [2.888, 9.064, 16.861], [-2.952, 11.958, 16.918], [-1.498, 7.544, 16.933], [1.443, 6.081, 16.887], [-4.443, 8.998, 16.937], [-5.123, 3.941, 18.614], [-2.214, 2.487, 18.575], [-8.045, 5.42, 18.586], [-2.212, 9.753, 18.618], [0.701, 8.308, 18.581], [-5.127, 11.225, 18.596], [-3.676, 6.836, 18.641], [-0.762, 5.368, 18.608], [-6.581, 8.302, 18.584], [-2.94, 11.98, 20.282], [-0.022, 10.507, 20.258], [2.893, 9.065, 20.244], [-4.39, 9.026, 20.299], [-1.486, 7.554, 20.292], [1.43, 6.115, 20.291], [-5.856, 6.141, 20.359], [-2.941, 4.673, 20.334], [-0.031, 3.222, 20.317], [-5.096, 11.234, 21.911], [-2.226, 9.787, 21.942], [0.722, 8.28, 21.896], [-6.569, 8.311, 22.027], [-3.675, 6.85, 22.078], [-0.757, 5.381, 22.037], [-8.021, 5.444, 22.022], [-5.163, 4.028, 22.001], [-2.199, 2.499, 22.01]]}, "structure_relaxed_in_r2scan": {"lattice_angstrom": [[4.37, 8.74, 0.0], [-8.74, 4.37, 0.0], [1.165, -3.08, 37.412]], "species": ["Nb", "Nb", "Nb", "Nb", "Nb", "Nb", "Nb", "Nb", "Nb", "Al", "Al", "Al", "Nb", "Nb", "Nb", "Nb", "Nb", "Nb", "Al", "Al", "Sb", "Sb", "Al", "Sb", "Nb", "Sb", "Sb", "Al", "Al", "Al", "Al", "Al", "Sb", "Sb", "Sb", "Sb", "Sb", "Al", "Al", "Al", "Al", "Al", "Sb", "Sb", "Sb", "Sb", "Sb", "Al", "Al", "Al", "Al", "Al", "Sb", "Sb", "Sb", "Sb", "Sb", "Al", "Al", "Al", "Al", "Al", "Sb", "Sb", "Sb", "Sb", "Sb", "Al", "Al", "Al", "Al", "Al", "Sb", "Sb", "Sb", "Sb", "Sb", "Al", "Al", "Al", "Al", "Al", "Sb", "Sb", "Sb", "Sb", "Sb", "Al", "Al", "Al", "Al", "Al", "Sb", "Sb", "Nb", "Sb", "Sb", "Sb", "Al", "Al", "Al", "Nb", "Nb", "Nb", "Nb", "Nb", "Nb", "Nb", "Nb", "Al", "Nb", "Nb", "Nb", "Nb", "Nb", "Nb", "Nb", "Nb", "Nb", "Nb", "Nb", "Nb", "Nb", "Nb", "Nb", "Nb", "Nb", "Nb", "Nb", "Nb", "Nb", "Nb", "Nb", "Nb", "Nb", "Nb", "Nb", "Nb", "Nb", "Nb", "Nb", "Nb", "Nb", "Nb", "Nb", "Nb", "Nb", "Nb", "Nb", "Nb", "Nb", "Nb", "Nb", "Nb", "Nb"], "cartesian_positions_angstrom": [[-5.588, 4.882, -13.985], [0.372, 9.19, -13.873], [-2.622, 10.72, -13.838], [-2.632, 3.448, -13.81], [0.231, 1.979, -13.777], [-4.124, 7.713, -13.663], [-1.24, 6.281, -13.703], [3.241, 7.764, -13.741], [1.725, 4.952, -13.646], [-1.824, 8.611, -12.35], [-4.75, 2.659, -12.357], [-6.395, 7.008, -12.24], [-1.934, 1.265, -12.26], [-7.449, 4.296, -12.104], [-4.66, 9.922, -12.062], [-0.502, 4.153, -12.034], [0.957, 7.178, -12.034], [-3.789, 5.358, -12.01], [3.455, 7.879, -10.868], [-4.176, 7.667, -10.662], [-1.521, 6.447, -10.624], [-2.34, 10.716, -10.592], [-2.597, 3.277, -10.482], [1.807, 4.873, -10.431], [0.068, 1.928, -10.284], [-5.948, 5.42, -9.906], [1.48, 9.179, -9.656], [-0.726, 4.345, -8.768], [3.962, 8.699, -8.347], [-3.827, 4.376, -8.401], [-3.447, 8.714, -8.388], [-0.82, 8.731, -8.159], [-4.406, 2.238, -6.874], [-4.32, 6.585, -6.916], [-4.368, 10.846, -6.981], [-0.001, 2.255, -7.046], [-0.028, 6.417, -7.004], [2.185, 6.555, -5.408], [-2.185, 2.185, -5.408], [-2.185, 6.555, -5.408], [-2.185, 10.925, -5.408], [-6.555, 6.555, -5.408], [2.185, 8.74, -3.863], [-2.185, 4.37, -3.863], [-2.185, 8.74, -3.863], [-6.555, 4.37, -3.863], [2.185, 4.37, -3.863], [-4.37, 8.74, -2.318], [0.0, 0.0, -2.318], [0.0, 4.37, -2.318], [0.0, 8.74, -2.318], [-4.37, 4.37, -2.318], [-4.37, 10.925, -0.772], [0.0, 2.185, -0.772], [0.0, 6.555, -0.772], [-4.37, 2.185, -0.772], [-4.37, 6.555, -0.772], [-2.185, 6.555, 0.772], [-2.185, 10.925, 0.772], [-6.555, 6.555, 0.772], [2.185, 6.555, 0.772], [-2.185, 2.185, 0.772], [-2.185, 8.74, 2.318], [-6.555, 4.37, 2.318], [2.185, 4.37, 2.318], [2.185, 8.74, 2.318], [-2.185, 4.37, 2.318], [0.0, 4.37, 3.863], [0.0, 8.74, 3.863], [-4.37, 4.37, 3.863], [-4.37, 8.74, 3.863], [-4.37, 13.11, 3.863], [0.0, 6.555, 5.408], [-4.37, 2.185, 5.408], [-4.37, 6.555, 5.408], [-4.37, 10.925, 5.408], [0.0, 2.185, 5.408], [-6.531, 6.573, 6.948], [2.176, 6.447, 6.984], [-2.164, 2.266, 6.926], [-2.182, 6.545, 7.02], [-2.213, 10.883, 6.902], [-6.576, 4.331, 8.346], [2.175, 8.738, 8.328], [-2.331, 8.79, 8.564], [-2.008, 4.38, 8.63], [2.114, 4.265, 8.703], [-4.339, 3.426, 9.483], [-0.008, 9.61, 9.573], [-0.038, 0.474, 9.761], [0.009, 3.252, 10.274], [-4.489, 8.824, 10.325], [-4.889, 11.283, 11.619], [-3.409, 6.779, 11.748], [-2.28, 9.695, 11.866], [0.455, 8.303, 11.913], [-5.325, 3.822, 11.932], [-2.164, 2.481, 11.907], [-6.666, 8.234, 12.111], [-7.965, 5.539, 12.149], [-0.757, 5.447, 12.23], [-4.396, 9.021, 13.447], [1.544, 6.199, 13.498], [2.833, 9.034, 13.542], [-5.74, 6.127, 13.605], [-0.048, 3.268, 13.641], [-3.006, 4.596, 13.635], [-2.966, 11.885, 13.66], [-1.538, 7.654, 13.72], [-0.178, 10.463, 13.775], [-8.048, 5.427, 15.169], [-6.552, 8.332, 15.169], [-0.746, 5.392, 15.216], [-2.238, 2.478, 15.199], [-3.672, 6.838, 15.258], [-5.137, 11.242, 15.21], [-5.154, 3.956, 15.267], [-2.298, 9.754, 15.31], [0.716, 8.302, 15.231], [-2.95, 4.64, 16.892], [-0.012, 3.227, 16.874], [-5.855, 6.15, 16.888], [-0.047, 10.493, 16.89], [2.862, 9.067, 16.816], [-2.974, 11.986, 16.895], [-1.484, 7.531, 16.906], [1.46, 6.12, 16.844], [-4.432, 9.023, 16.913], [-5.141, 3.946, 18.614], [-2.238, 2.49, 18.58], [-8.066, 5.429, 18.576], [-2.229, 9.752, 18.574], [0.703, 8.303, 18.548], [-5.126, 11.248, 18.577], [-3.672, 6.825, 18.669], [-0.755, 5.374, 18.589], [-6.55, 8.319, 18.593], [-2.954, 11.985, 20.259], [-0.053, 10.498, 20.265], [2.875, 9.072, 20.229], [-4.365, 9.045, 20.291], [-1.479, 7.542, 20.258], [1.451, 6.107, 20.26], [-5.854, 6.144, 20.337], [-2.944, 4.662, 20.342], [-0.041, 3.233, 20.288], [-5.094, 11.256, 21.906], [-2.229, 9.786, 21.926], [0.722, 8.276, 21.871], [-6.552, 8.306, 21.987], [-3.663, 6.847, 22.012], [-0.743, 5.389, 21.993], [-8.036, 5.454, 21.978], [-5.194, 4.032, 21.999], [-2.215, 2.504, 21.986]]}}, {"contact_face": "(100)", "contact_strains_percent": [4.6, 4.6], "area_angstrom2": 95.5, "formula": "Al38Nb64Sb42", "electron_barrier_eV": 1.0, "hole_barrier_eV": 0.57, "interface_energy_J_per_m2": 0.47, "rough_electron_barriers_at_the_semiconductors_upper_and_lower_faces_from_the_field_in_its_middle_eV": [1.15, 0.86], "k_mesh": [4, 4, 1], "largest_force_eV_per_angstrom": 0.053, "relaxation_settled": true, "thickest_mixed_layer_angstrom": 0.0, "contact_atoms": 64, "contact_atoms_over_3.6_angstrom_from_the_semiconductors": 32, "structure_from_the_learned_potential": {"lattice_angstrom": [[4.37, 8.74, 0.0], [-8.74, 4.37, 0.0], [-1.428, 1.355, 36.047]], "species": ["Nb", "Nb", "Nb", "Nb", "Nb", "Nb", "Nb", "Nb", "Nb", "Nb", "Nb", "Nb", "Nb", "Nb", "Nb", "Nb", "Nb", "Nb", "Nb", "Nb", "Nb", "Nb", "Nb", "Nb", "Al", "Al", "Al", "Sb", "Sb", "Sb", "Sb", "Sb", "Al", "Al", "Al", "Al", "Al", "Sb", "Sb", "Sb", "Sb", "Sb", "Al", "Al", "Al", "Al", "Al", "Sb", "Sb", "Sb", "Sb", "Sb", "Al", "Al", "Al", "Al", "Al", "Sb", "Sb", "Sb", "Sb", "Sb", "Al", "Al", "Al", "Al", "Al", "Sb", "Sb", "Sb", "Sb", "Sb", "Al", "Al", "Al", "Al", "Al", "Sb", "Sb", "Sb", "Sb", "Sb", "Al", "Al", "Al", "Al", "Al", "Sb", "Sb", "Sb", "Sb", "Sb", "Sb", "Al", "Al", "Al", "Sb", "Sb", "Sb", "Sb", "Sb", "Al", "Sb", "Al", "Nb", "Nb", "Nb", "Nb", "Nb", "Nb", "Nb", "Nb", "Nb", "Nb", "Nb", "Nb", "Nb", "Nb", "Nb", "Nb", "Nb", "Nb", "Nb", "Nb", "Nb", "Nb", "Nb", "Nb", "Nb", "Nb", "Nb", "Nb", "Nb", "Nb", "Nb", "Nb", "Nb", "Nb", "Nb", "Nb", "Nb", "Nb", "Nb", "Nb"], "cartesian_positions_angstrom": [[-1.565, 2.097, -14.89], [-2.664, 5.406, -14.901], [-0.493, 9.752, -14.83], [-7.027, 7.588, -14.824], [-3.771, 8.698, -14.838], [0.628, 6.496, -14.82], [-5.938, 4.288, -14.806], [-4.838, 11.943, -14.789], [-0.442, 4.314, -13.305], [-3.739, 3.158, -13.302], [-8.047, 5.342, -13.247], [-1.587, 7.606, -13.249], [-4.892, 6.517, -13.245], [1.732, 8.618, -13.216], [-2.65, 10.872, -13.202], [2.767, 5.431, -13.182], [-1.43, 2.019, -11.851], [-2.717, 5.409, -11.907], [-0.451, 9.667, -11.677], [1.672, 3.245, -11.658], [-3.875, 8.771, -11.646], [0.554, 6.538, -11.658], [-4.823, 11.925, -11.572], [-5.698, 4.288, -11.478], [-3.49, 3.052, -10.53], [-1.841, 7.537, -10.432], [-4.696, 6.59, -10.375], [-0.796, 4.303, -10.312], [-7.92, 5.41, -10.267], [-2.526, 10.842, -10.202], [1.747, 8.829, -10.058], [2.683, 5.354, -10.032], [-4.88, 4.367, -8.702], [-3.582, 8.665, -8.615], [-0.648, 8.804, -8.464], [3.854, 8.627, -8.291], [0.71, 4.411, -8.211], [-4.405, 2.261, -7.004], [-4.391, 6.516, -7.091], [-4.351, 10.777, -6.923], [-0.003, 2.167, -6.898], [0.03, 6.644, -6.928], [2.185, 6.555, -5.408], [-2.185, 2.185, -5.408], [-2.185, 6.555, -5.408], [-2.185, 10.925, -5.408], [-6.555, 6.555, -5.408], [2.185, 8.74, -3.863], [-2.185, 4.37, -3.863], [-2.185, 8.74, -3.863], [-6.555, 4.37, -3.863], [2.185, 4.37, -3.863], [-4.37, 8.74, -2.318], [0.0, 0.0, -2.318], [0.0, 4.37, -2.318], [0.0, 8.74, -2.318], [-4.37, 4.37, -2.318], [-4.37, 10.925, -0.772], [0.0, 2.185, -0.772], [0.0, 6.555, -0.772], [-4.37, 2.185, -0.772], [-4.37, 6.555, -0.772], [-2.185, 6.555, 0.772], [-2.185, 10.925, 0.772], [-6.555, 6.555, 0.772], [2.185, 6.555, 0.772], [-2.185, 2.185, 0.772], [-2.185, 8.74, 2.318], [-6.555, 4.37, 2.318], [2.185, 4.37, 2.318], [2.185, 8.74, 2.318], [-2.185, 4.37, 2.318], [0.0, 4.37, 3.863], [0.0, 8.74, 3.863], [-4.37, 4.37, 3.863], [-4.37, 8.74, 3.863], [-4.37, 13.11, 3.863], [0.0, 6.555, 5.408], [-4.37, 2.185, 5.408], [-4.37, 6.555, 5.408], [-4.37, 10.925, 5.408], [0.0, 2.185, 5.408], [-6.577, 6.398, 6.879], [2.208, 6.636, 7.006], [-2.166, 2.051, 7.037], [-2.206, 6.685, 6.928], [-2.181, 10.773, 6.918], [-6.544, 8.634, 8.276], [-6.552, 4.227, 8.422], [-2.329, 4.418, 8.342], [-1.935, 8.745, 8.599], [2.16, 8.727, 8.821], [-0.016, 5.412, 9.676], [-4.323, 8.655, 9.705], [-4.252, 12.77, 10.152], [-4.461, 4.512, 10.055], [-4.07, 6.749, 11.648], [-5.348, 10.119, 11.729], [-1.98, 11.116, 11.748], [-7.508, 5.94, 11.757], [-0.762, 7.83, 11.843], [2.228, 8.914, 11.885], [-2.893, 3.234, 11.844], [0.247, 4.358, 12.096], [-4.196, 12.313, 13.064], [-5.227, 4.581, 13.085], [-1.946, 5.621, 13.254], [-3.035, 8.957, 13.227], [1.305, 6.688, 13.36], [-6.224, 7.838, 13.352], [0.145, 10.008, 13.38], [-0.907, 2.292, 13.49], [-4.111, 6.739, 14.767], [-2.0, 11.151, 14.778], [2.383, 8.888, 14.823], [-5.2, 10.042, 14.81], [-7.387, 5.642, 14.815], [-3.099, 3.484, 14.861], [0.234, 4.553, 14.874], [-0.9, 7.827, 14.888], [-5.244, 4.566, 16.36], [-4.132, 12.216, 16.375], [-3.058, 8.953, 16.403], [-1.969, 5.658, 16.415], [-6.303, 7.833, 16.439], [1.335, 6.745, 16.446], [0.213, 10.035, 16.461], [-0.858, 2.371, 16.481], [-5.206, 10.036, 18.023], [-4.13, 6.757, 18.003], [-0.846, 7.855, 18.055], [0.255, 4.57, 18.061], [-7.4, 5.646, 18.03], [-1.953, 11.129, 18.021], [-3.048, 3.478, 18.033], [2.44, 8.93, 18.045], [1.375, 6.76, 19.616], [-6.292, 7.846, 19.602], [-3.016, 8.951, 19.588], [-1.914, 5.664, 19.568], [-0.82, 2.369, 19.613], [-4.111, 12.215, 19.608], [-5.219, 4.565, 19.569], [0.265, 10.026, 19.61]]}, "structure_relaxed_in_r2scan": {"lattice_angstrom": [[4.37, 8.74, 0.0], [-8.74, 4.37, 0.0], [-1.528, 1.34, 36.001]], "species": ["Nb", "Nb", "Nb", "Nb", "Nb", "Nb", "Nb", "Nb", "Nb", "Nb", "Nb", "Nb", "Nb", "Nb", "Nb", "Nb", "Nb", "Nb", "Nb", "Nb", "Nb", "Nb", "Nb", "Nb", "Al", "Al", "Al", "Sb", "Sb", "Sb", "Sb", "Sb", "Al", "Al", "Al", "Al", "Al", "Sb", "Sb", "Sb", "Sb", "Sb", "Al", "Al", "Al", "Al", "Al", "Sb", "Sb", "Sb", "Sb", "Sb", "Al", "Al", "Al", "Al", "Al", "Sb", "Sb", "Sb", "Sb", "Sb", "Al", "Al", "Al", "Al", "Al", "Sb", "Sb", "Sb", "Sb", "Sb", "Al", "Al", "Al", "Al", "Al", "Sb", "Sb", "Sb", "Sb", "Sb", "Al", "Al", "Al", "Al", "Al", "Sb", "Sb", "Sb", "Sb", "Sb", "Sb", "Al", "Al", "Al", "Sb", "Sb", "Sb", "Sb", "Sb", "Al", "Sb", "Al", "Nb", "Nb", "Nb", "Nb", "Nb", "Nb", "Nb", "Nb", "Nb", "Nb", "Nb", "Nb", "Nb", "Nb", "Nb", "Nb", "Nb", "Nb", "Nb", "Nb", "Nb", "Nb", "Nb", "Nb", "Nb", "Nb", "Nb", "Nb", "Nb", "Nb", "Nb", "Nb", "Nb", "Nb", "Nb", "Nb", "Nb", "Nb", "Nb", "Nb"], "cartesian_positions_angstrom": [[-1.517, 2.109, -14.892], [-2.64, 5.422, -14.882], [-0.456, 9.766, -14.833], [-6.988, 7.618, -14.817], [-3.739, 8.727, -14.841], [0.667, 6.516, -14.815], [-5.906, 4.31, -14.83], [-4.803, 11.948, -14.748], [-0.444, 4.345, -13.322], [-3.723, 3.192, -13.32], [-8.031, 5.367, -13.256], [-1.568, 7.631, -13.262], [-4.852, 6.538, -13.28], [1.758, 8.655, -13.235], [-2.608, 10.884, -13.198], [2.812, 5.448, -13.194], [-1.417, 2.061, -11.886], [-2.716, 5.437, -11.934], [-0.428, 9.711, -11.753], [1.682, 3.282, -11.784], [-3.826, 8.783, -11.695], [0.591, 6.558, -11.722], [-4.781, 11.955, -11.582], [-5.701, 4.289, -11.533], [-3.453, 3.076, -10.518], [-1.825, 7.52, -10.417], [-4.723, 6.62, -10.4], [-0.771, 4.366, -10.326], [-7.867, 5.482, -10.284], [-2.458, 10.831, -10.168], [1.764, 8.844, -10.104], [2.701, 5.354, -10.074], [-4.961, 4.352, -8.756], [-3.563, 8.667, -8.664], [-0.635, 8.77, -8.472], [3.902, 8.66, -8.333], [0.718, 4.445, -8.212], [-4.409, 2.243, -7.032], [-4.404, 6.509, -7.104], [-4.352, 10.78, -6.957], [-0.007, 2.174, -6.896], [0.037, 6.65, -6.905], [2.185, 6.555, -5.408], [-2.185, 2.185, -5.408], [-2.185, 6.555, -5.408], [-2.185, 10.925, -5.408], [-6.555, 6.555, -5.408], [2.185, 8.74, -3.863], [-2.185, 4.37, -3.863], [-2.185, 8.74, -3.863], [-6.555, 4.37, -3.863], [2.185, 4.37, -3.863], [-4.37, 8.74, -2.318], [0.0, 0.0, -2.318], [0.0, 4.37, -2.318], [0.0, 8.74, -2.318], [-4.37, 4.37, -2.318], [-4.37, 10.925, -0.772], [0.0, 2.185, -0.772], [0.0, 6.555, -0.772], [-4.37, 2.185, -0.772], [-4.37, 6.555, -0.772], [-2.185, 6.555, 0.772], [-2.185, 10.925, 0.772], [-6.555, 6.555, 0.772], [2.185, 6.555, 0.772], [-2.185, 2.185, 0.772], [-2.185, 8.74, 2.318], [-6.555, 4.37, 2.318], [2.185, 4.37, 2.318], [2.185, 8.74, 2.318], [-2.185, 4.37, 2.318], [0.0, 4.37, 3.863], [0.0, 8.74, 3.863], [-4.37, 4.37, 3.863], [-4.37, 8.74, 3.863], [-4.37, 13.11, 3.863], [0.0, 6.555, 5.408], [-4.37, 2.185, 5.408], [-4.37, 6.555, 5.408], [-4.37, 10.925, 5.408], [0.0, 2.185, 5.408], [-6.57, 6.388, 6.869], [2.212, 6.633, 7.013], [-2.164, 2.061, 7.046], [-2.204, 6.712, 6.935], [-2.179, 10.786, 6.928], [-6.491, 8.617, 8.259], [-6.536, 4.242, 8.443], [-2.333, 4.438, 8.33], [-1.913, 8.769, 8.625], [2.213, 8.724, 8.83], [0.023, 5.37, 9.61], [-4.304, 8.693, 9.756], [-4.207, 12.743, 10.197], [-4.441, 4.477, 10.074], [-4.102, 6.739, 11.692], [-5.405, 10.13, 11.761], [-2.004, 11.153, 11.708], [-7.487, 5.934, 11.771], [-0.792, 7.81, 11.846], [2.178, 8.883, 11.849], [-2.89, 3.255, 11.876], [0.206, 4.364, 12.041], [-4.211, 12.309, 13.105], [-5.259, 4.581, 13.168], [-1.968, 5.637, 13.328], [-3.074, 8.974, 13.256], [1.264, 6.688, 13.417], [-6.272, 7.864, 13.398], [0.128, 10.012, 13.414], [-0.908, 2.292, 13.494], [-4.149, 6.753, 14.791], [-2.012, 11.148, 14.781], [2.36, 8.902, 14.828], [-5.242, 10.051, 14.823], [-7.434, 5.65, 14.829], [-3.108, 3.465, 14.88], [0.198, 4.554, 14.884], [-0.921, 7.838, 14.887], [-5.281, 4.573, 16.352], [-4.164, 12.215, 16.349], [-3.085, 8.95, 16.379], [-1.994, 5.669, 16.41], [-6.324, 7.836, 16.438], [1.315, 6.737, 16.444], [0.178, 10.032, 16.46], [-0.882, 2.361, 16.467], [-5.232, 10.042, 18.01], [-4.163, 6.755, 18.0], [-0.878, 7.861, 18.043], [0.228, 4.567, 18.045], [-7.448, 5.626, 17.995], [-2.005, 11.133, 17.988], [-3.084, 3.48, 18.02], [2.411, 8.927, 18.035], [1.33, 6.773, 19.582], [-6.336, 7.84, 19.566], [-3.068, 8.952, 19.564], [-1.965, 5.668, 19.534], [-0.856, 2.36, 19.578], [-4.154, 12.215, 19.611], [-5.281, 4.556, 19.546], [0.205, 10.028, 19.562]]}}, {"contact_face": "(110)", "contact_strains_percent": [4.6, -1.4], "area_angstrom2": 95.5, "formula": "Al42Nb69Sb45", "electron_barrier_eV": 1.04, "hole_barrier_eV": 0.53, "interface_energy_J_per_m2": 0.67, "k_mesh": [4, 4, 1], "largest_force_eV_per_angstrom": 0.049, "relaxation_settled": true, "thickest_mixed_layer_angstrom": 0.2, "contact_atoms": 69, "contact_atoms_over_3.6_angstrom_from_the_semiconductors": 36, "structure_from_the_learned_potential": {"lattice_angstrom": [[4.37, 8.74, 0.0], [-8.74, 4.37, 0.0], [0.275, -4.242, 39.163]], "species": ["Nb", "Nb", "Nb", "Nb", "Nb", "Nb", "Nb", "Nb", "Nb", "Nb", "Nb", "Nb", "Nb", "Nb", "Nb", "Nb", "Sb", "Sb", "Nb", "Nb", "Nb", "Nb", "Nb", "Nb", "Sb", "Al", "Sb", "Al", "Sb", "Al", "Al", "Al", "Al", "Sb", "Sb", "Sb", "Sb", "Sb", "Al", "Al", "Al", "Al", "Al", "Sb", "Sb", "Sb", "Sb", "Sb", "Al", "Al", "Al", "Al", "Al", "Sb", "Sb", "Sb", "Sb", "Sb", "Al", "Al", "Al", "Al", "Al", "Sb", "Sb", "Sb", "Sb", "Sb", "Al", "Al", "Al", "Al", "Al", "Sb", "Sb", "Sb", "Sb", "Sb", "Al", "Al", "Al", "Al", "Al", "Sb", "Sb", "Sb", "Sb", "Sb", "Al", "Al", "Al", "Al", "Al", "Sb", "Sb", "Sb", "Sb", "Sb", "Al", "Sb", "Sb", "Al", "Sb", "Al", "Sb", "Al", "Al", "Al", "Nb", "Nb", "Nb", "Nb", "Nb", "Nb", "Sb", "Nb", "Nb", "Nb", "Nb", "Nb", "Nb", "Nb", "Nb", "Nb", "Nb", "Nb", "Nb", "Nb", "Nb", "Nb", "Nb", "Nb", "Nb", "Nb", "Nb", "Nb", "Nb", "Nb", "Nb", "Nb", "Nb", "Nb", "Nb", "Nb", "Nb", "Nb", "Nb", "Nb", "Nb", "Nb", "Nb", "Nb", "Nb", "Nb", "Nb", "Nb"], "cartesian_positions_angstrom": [[-1.819, 9.911, -16.778], [1.168, 8.434, -16.746], [-6.913, 7.005, -16.689], [-3.626, 2.628, -16.688], [-1.146, 4.121, -16.667], [-1.428, 6.987, -16.679], [-0.696, 1.176, -16.621], [-4.396, 8.463, -16.6], [-4.002, 5.54, -16.598], [-6.564, 4.09, -16.588], [-4.726, 11.373, -16.566], [1.465, 5.538, -16.564], [-2.818, 7.647, -14.458], [-2.176, 1.932, -14.428], [-3.068, 10.549, -14.413], [-5.659, 6.307, -14.372], [-0.316, 9.167, -14.402], [0.375, 3.455, -14.328], [2.493, 7.777, -14.314], [-5.051, 3.321, -14.325], [-2.571, 4.847, -14.281], [-0.019, 6.323, -14.206], [-5.779, 9.286, -14.188], [-8.056, 4.816, -14.12], [-4.548, 11.255, -12.231], [-5.235, 4.883, -12.195], [-4.373, 7.507, -12.167], [-1.149, 0.877, -12.074], [-3.255, 2.802, -11.964], [-1.511, 6.696, -11.888], [1.399, 6.447, -11.797], [-1.822, 10.997, -11.762], [-7.372, 6.4, -11.75], [1.925, 4.266, -10.209], [-1.954, 8.812, -10.134], [-2.241, 4.718, -10.066], [2.115, 8.447, -9.94], [-6.531, 4.325, -9.893], [-4.379, 8.73, -8.784], [-0.081, 4.322, -8.475], [4.297, 8.602, -8.447], [0.013, 8.837, -8.394], [-4.357, 4.506, -8.41], [-4.346, 2.282, -6.914], [-4.37, 6.698, -6.968], [-4.357, 10.79, -6.978], [-0.022, 2.12, -6.971], [-0.01, 6.553, -6.963], [2.185, 6.555, -5.408], [-2.185, 2.185, -5.408], [-2.185, 6.555, -5.408], [-2.185, 10.925, -5.408], [-6.555, 6.555, -5.408], [2.185, 8.74, -3.863], [-2.185, 4.37, -3.863], [-2.185, 8.74, -3.863], [-6.555, 4.37, -3.863], [2.185, 4.37, -3.863], [-4.37, 8.74, -2.318], [0.0, 0.0, -2.318], [0.0, 4.37, -2.318], [0.0, 8.74, -2.318], [-4.37, 4.37, -2.318], [-4.37, 10.925, -0.772], [0.0, 2.185, -0.772], [0.0, 6.555, -0.772], [-4.37, 2.185, -0.772], [-4.37, 6.555, -0.772], [-2.185, 6.555, 0.772], [-2.185, 10.925, 0.772], [-6.555, 6.555, 0.772], [2.185, 6.555, 0.772], [-2.185, 2.185, 0.772], [-2.185, 8.74, 2.318], [-6.555, 4.37, 2.318], [2.185, 4.37, 2.318], [2.185, 8.74, 2.318], [-2.185, 4.37, 2.318], [0.0, 4.37, 3.863], [0.0, 8.74, 3.863], [-4.37, 4.37, 3.863], [-4.37, 8.74, 3.863], [-4.37, 13.11, 3.863], [0.0, 6.555, 5.408], [-4.37, 2.185, 5.408], [-4.37, 6.555, 5.408], [-4.37, 10.925, 5.408], [0.0, 2.185, 5.408], [-6.528, 6.412, 6.928], [2.183, 6.577, 6.98], [-2.15, 2.376, 6.924], [-2.248, 6.533, 7.075], [-2.224, 10.892, 6.974], [-6.005, 8.663, 8.365], [2.038, 8.928, 8.352], [-6.107, 4.278, 8.466], [-3.072, 8.729, 8.484], [-1.8, 4.383, 8.694], [-8.584, 4.404, 9.194], [-5.236, 11.314, 10.902], [-4.64, 5.721, 11.029], [-0.208, 4.728, 11.004], [-0.607, 7.97, 11.053], [-2.88, 3.586, 11.108], [0.378, 1.937, 11.114], [-6.135, 8.658, 11.08], [1.976, 9.348, 11.072], [-3.337, 8.391, 11.161], [1.12, 7.095, 13.093], [-1.674, 5.733, 13.139], [-1.319, 2.771, 13.199], [0.54, 10.109, 13.212], [3.677, 8.606, 13.233], [-4.739, 9.999, 13.27], [-2.237, 11.504, 13.326], [-6.89, 5.696, 13.365], [1.23, 4.172, 13.327], [-4.54, 7.244, 13.418], [-4.166, 4.289, 13.439], [-1.924, 8.621, 13.483], [2.09, 9.309, 15.499], [2.453, 6.434, 15.511], [-0.134, 4.965, 15.509], [-0.402, 7.853, 15.543], [0.237, 2.032, 15.578], [-2.655, 3.486, 15.592], [-2.977, 6.418, 15.604], [-3.765, 12.266, 15.673], [-5.946, 7.897, 15.644], [-0.753, 10.756, 15.699], [-5.566, 4.972, 15.712], [-3.37, 9.361, 15.707], [1.363, 4.224, 17.872], [3.524, 8.606, 17.91], [1.005, 7.121, 17.845], [-1.53, 5.676, 17.848], [-1.174, 2.766, 17.876], [0.674, 10.024, 17.936], [-1.895, 8.593, 17.926], [-4.449, 7.148, 17.946], [-4.086, 4.221, 17.928], [-2.277, 11.51, 17.937], [-4.83, 10.068, 17.906], [-7.017, 5.68, 17.928], [-0.074, 4.937, 20.169], [2.082, 9.327, 20.18], [-0.451, 7.844, 20.211], [-3.025, 6.421, 20.184], [-2.638, 3.502, 20.202], [-0.786, 10.754, 20.217], [-3.356, 9.328, 20.265], [-5.877, 7.846, 20.204], [-5.552, 4.939, 20.269], [-3.73, 12.235, 20.252], [2.467, 6.403, 20.206], [0.289, 2.028, 20.251]]}, "structure_relaxed_in_r2scan": {"lattice_angstrom": [[4.37, 8.74, 0.0], [-8.74, 4.37, 0.0], [0.259, -4.219, 39.037]], "species": ["Nb", "Nb", "Nb", "Nb", "Nb", "Nb", "Nb", "Nb", "Nb", "Nb", "Nb", "Nb", "Nb", "Nb", "Nb", "Nb", "Sb", "Sb", "Nb", "Nb", "Nb", "Nb", "Nb", "Nb", "Sb", "Al", "Sb", "Al", "Sb", "Al", "Al", "Al", "Al", "Sb", "Sb", "Sb", "Sb", "Sb", "Al", "Al", "Al", "Al", "Al", "Sb", "Sb", "Sb", "Sb", "Sb", "Al", "Al", "Al", "Al", "Al", "Sb", "Sb", "Sb", "Sb", "Sb", "Al", "Al", "Al", "Al", "Al", "Sb", "Sb", "Sb", "Sb", "Sb", "Al", "Al", "Al", "Al", "Al", "Sb", "Sb", "Sb", "Sb", "Sb", "Al", "Al", "Al", "Al", "Al", "Sb", "Sb", "Sb", "Sb", "Sb", "Al", "Al", "Al", "Al", "Al", "Sb", "Sb", "Sb", "Sb", "Sb", "Al", "Sb", "Sb", "Al", "Sb", "Al", "Sb", "Al", "Al", "Al", "Nb", "Nb", "Nb", "Nb", "Nb", "Nb", "Sb", "Nb", "Nb", "Nb", "Nb", "Nb", "Nb", "Nb", "Nb", "Nb", "Nb", "Nb", "Nb", "Nb", "Nb", "Nb", "Nb", "Nb", "Nb", "Nb", "Nb", "Nb", "Nb", "Nb", "Nb", "Nb", "Nb", "Nb", "Nb", "Nb", "Nb", "Nb", "Nb", "Nb", "Nb", "Nb", "Nb", "Nb", "Nb", "Nb", "Nb", "Nb"], "cartesian_positions_angstrom": [[-1.797, 9.883, -16.766], [1.184, 8.415, -16.725], [-6.905, 6.993, -16.685], [-3.63, 2.6, -16.707], [-1.137, 4.07, -16.675], [-1.418, 6.965, -16.691], [-0.686, 1.154, -16.602], [-4.368, 8.447, -16.615], [-3.99, 5.52, -16.594], [-6.556, 4.06, -16.574], [-4.695, 11.344, -16.532], [1.489, 5.519, -16.553], [-2.778, 7.601, -14.497], [-2.148, 1.91, -14.45], [-3.036, 10.529, -14.37], [-5.67, 6.318, -14.38], [-0.287, 9.15, -14.37], [0.378, 3.429, -14.325], [2.51, 7.75, -14.289], [-5.049, 3.31, -14.339], [-2.57, 4.816, -14.305], [-0.012, 6.295, -14.235], [-5.795, 9.299, -14.225], [-8.052, 4.791, -14.122], [-4.543, 11.224, -12.199], [-5.253, 4.893, -12.202], [-4.352, 7.559, -12.231], [-1.155, 0.872, -12.07], [-3.252, 2.808, -11.975], [-1.517, 6.76, -11.901], [1.377, 6.417, -11.789], [-1.761, 11.001, -11.737], [-7.38, 6.398, -11.745], [1.952, 4.254, -10.196], [-1.961, 8.825, -10.116], [-2.244, 4.775, -10.1], [2.096, 8.433, -9.951], [-6.537, 4.312, -9.892], [-4.379, 8.741, -8.754], [-0.084, 4.322, -8.506], [4.277, 8.613, -8.452], [0.014, 8.844, -8.383], [-4.337, 4.503, -8.433], [-4.346, 2.294, -6.912], [-4.371, 6.688, -6.966], [-4.361, 10.807, -6.97], [-0.028, 2.129, -6.974], [-0.014, 6.551, -6.964], [2.185, 6.555, -5.408], [-2.185, 2.185, -5.408], [-2.185, 6.555, -5.408], [-2.185, 10.925, -5.408], [-6.555, 6.555, -5.408], [2.185, 8.74, -3.863], [-2.185, 4.37, -3.863], [-2.185, 8.74, -3.863], [-6.555, 4.37, -3.863], [2.185, 4.37, -3.863], [-4.37, 8.74, -2.318], [0.0, 0.0, -2.318], [0.0, 4.37, -2.318], [0.0, 8.74, -2.318], [-4.37, 4.37, -2.318], [-4.37, 10.925, -0.772], [0.0, 2.185, -0.772], [0.0, 6.555, -0.772], [-4.37, 2.185, -0.772], [-4.37, 6.555, -0.772], [-2.185, 6.555, 0.772], [-2.185, 10.925, 0.772], [-6.555, 6.555, 0.772], [2.185, 6.555, 0.772], [-2.185, 2.185, 0.772], [-2.185, 8.74, 2.318], [-6.555, 4.37, 2.318], [2.185, 4.37, 2.318], [2.185, 8.74, 2.318], [-2.185, 4.37, 2.318], [0.0, 4.37, 3.863], [0.0, 8.74, 3.863], [-4.37, 4.37, 3.863], [-4.37, 8.74, 3.863], [-4.37, 13.11, 3.863], [0.0, 6.555, 5.408], [-4.37, 2.185, 5.408], [-4.37, 6.555, 5.408], [-4.37, 10.925, 5.408], [0.0, 2.185, 5.408], [-6.528, 6.39, 6.941], [2.189, 6.576, 6.98], [-2.15, 2.37, 6.936], [-2.244, 6.524, 7.08], [-2.224, 10.911, 6.956], [-5.981, 8.66, 8.371], [2.049, 8.918, 8.371], [-6.119, 4.25, 8.493], [-3.066, 8.74, 8.466], [-1.754, 4.389, 8.703], [-8.582, 4.351, 9.271], [-5.345, 11.313, 10.946], [-4.562, 5.759, 11.078], [-0.192, 4.75, 11.045], [-0.571, 8.017, 11.127], [-2.861, 3.602, 11.102], [0.376, 1.948, 11.149], [-6.122, 8.61, 11.104], [1.995, 9.416, 11.084], [-3.306, 8.451, 11.156], [1.118, 7.085, 13.172], [-1.643, 5.739, 13.169], [-1.326, 2.791, 13.239], [0.562, 10.109, 13.226], [3.708, 8.611, 13.254], [-4.725, 10.004, 13.312], [-2.24, 11.536, 13.297], [-6.852, 5.725, 13.394], [1.255, 4.196, 13.379], [-4.499, 7.261, 13.463], [-4.124, 4.276, 13.472], [-1.946, 8.632, 13.524], [2.1, 9.305, 15.487], [2.458, 6.423, 15.532], [-0.118, 4.95, 15.513], [-0.399, 7.85, 15.573], [0.25, 2.035, 15.579], [-2.643, 3.475, 15.599], [-2.98, 6.417, 15.615], [-3.739, 12.275, 15.701], [-5.944, 7.879, 15.673], [-0.756, 10.768, 15.703], [-5.554, 4.971, 15.709], [-3.355, 9.365, 15.724], [1.364, 4.218, 17.824], [3.538, 8.609, 17.84], [1.014, 7.115, 17.788], [-1.524, 5.672, 17.787], [-1.18, 2.752, 17.821], [0.658, 10.015, 17.875], [-1.888, 8.596, 17.873], [-4.43, 7.147, 17.927], [-4.084, 4.214, 17.859], [-2.26, 11.504, 17.903], [-4.805, 10.076, 17.873], [-7.009, 5.679, 17.897], [-0.064, 4.931, 20.089], [2.085, 9.321, 20.084], [-0.448, 7.841, 20.133], [-2.998, 6.41, 20.149], [-2.638, 3.492, 20.111], [-0.787, 10.753, 20.181], [-3.347, 9.332, 20.225], [-5.874, 7.85, 20.147], [-5.532, 4.945, 20.203], [-3.714, 12.24, 20.189], [2.483, 6.39, 20.132], [0.298, 2.028, 20.184]]}}], "notes_on_the_results": {"notes": ["in cell 3 the two interfaces together are rich in the semiconductor's anions, as the search could choose among a face's endings and add atoms; a real contact with fewer to draw on could have another barrier", "in 1 of its 4 cells the two crystals have mixed, so the interface isn't abrupt: the barrier there is that of the mixed layer found, and not of the contact's own crystal and face, and the interface energy includes the heat of that reaction, as far as this thin cell and short search let it go", "the search could add or remove atoms at the chemical potentials given, as if from a reservoir, and the interface energy includes what that gained; had the two crystals been their only source, with pure elements left over, the same cells would give 0.68 J/m², or less if those elements reacted in turn"]}, "run_times": ["structure search with the learned potential PET-MAD, 7 runs (64 to 196 atoms): 319 to 705 s each on 16 vCPUs (AMD EPYC).", "r²SCAN relaxation in our DFT code, 4 runs (126 to 156 atoms): 112 to 294 s each on 16 vCPUs (AMD EPYC).", "r²SCAN single point in our DFT code (126 atoms): 1,025 s on 16 vCPUs (Intel Xeon).", "r²SCAN single point in our DFT code, 3 runs (144 to 156 atoms): 193 to 314 s each on 60 vCPUs (AMD EPYC)."]}